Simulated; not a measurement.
{"formula": "Mg2HfCo9", "space_group": "R-3m", "property": "Bader charges", "method": {"name": "r²SCAN, with Bader's analysis of the density", "program": "our DFT code", "known_error": "In our tests on over 100 crystals, our DFT code's and VASP's mean charges of an element differed by 0.01 e in the median, and by about 0.3 e at most, in perchlorates, where our DFT code's match a calculation with all the electrons."}, "notes": ["Sites are numbered by element in the order of the structure's list, and are given only where an element's atoms differ by 0.05 e or more.", "A Bader charge is not an oxidation state: in a salt it's usually smaller, and in an alloy it also counts how the atoms share the space.", "Our own script averages the atoms' charges, and gives any maximum of the density on a bond between two like atoms of a non-metal or metalloid to those atoms.", "Electrons between the atoms, as in an electride, count as an atom's unless the density has a maximum there.", "The values leave out spin–orbit coupling.", "The remaining notes are on the crystal's structure and ground state.", "r²SCAN puts the magnetic metals Cr, Fe and Co too low in energy beside many of their compounds, so one that has been made can seem unstable, most of all where that element is among its competing phases.", "r²SCAN can give a metal moments that are too large, or that the real one lacks, and can choose the wrong order."], "values": {"mean_charges_e": {"Mg": 1.58, "Hf": 1.66, "Co": -0.54}, "charges_of_unlike_sites_e": {"Co1": -0.8, "Co2": -0.41, "Co3": -0.53}, "mean_basin_volumes_Å3": {"Mg": 5.5, "Hf": 14.1, "Co": 14.5}}, "structure": {"cell": {"a": 4.79, "c": 23.43}, "sites": [["Mg", "6c", 0, 0, 0.1442], ["Hf", "3a", 0, 0, 0], ["Co", "3b", 0, 0, 0.5], ["Co", "6c", 0, 0, 0.3339], ["Co", "18h", 0.1651, 0.8349, 0.2498]], "relaxed_in": "r²SCAN", "starting_structure": "a calculated one from the Alexandria database"}, "ground_state": {"method": "r²SCAN", "program": "our DFT code", "energy_above_hull_meV_per_atom": 52, "magnetic_order": "ferromagnetic"}, "run_times": {"this_property": ["Our DFT code, r²SCAN single point with Bader charges (12 atoms, 784 k-points, spin-polarised): 66 s on 16 vCPUs (Intel Xeon)."]}}